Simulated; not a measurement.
{"formula": "B4C", "space_group": "R-3m", "property": "sound speeds, the Debye temperature, and rough estimates of the thermal conductivity", "method": {"name": "Christoffel's equation for sound, starting from the crystal as relaxed in BEEF-vdW", "program": "VASP 6.6.1", "run_in": "BEEF-vdW", "by_quantity": ["Debye temperature, longitudinal speed of sound, transverse speed of sound: BEEF-vdW, from the elastic constants"], "in_general": "The elastic constants, from strained cells in the ground state's own method, give the speeds and the Debye temperature. Cahill's model gives the conductivity of a glass, and Slack's formula a rough one for the crystal, with no scattering calculated and the anharmonicity guessed from Poisson's ratio. In our test on 51 measured crystals, with r²SCAN's elastic constants, Slack's was typically off by a factor of 2.6, either way. The ground state's own program gives the stresses. Our own scripts fit the elastic constants to them, and apply the published formulas.", "caveats": ["This is the ideal B₁₂(CCC) structure that was first published. Real boron carbide has mostly B₁₁C icosahedra and C–B–C chains, and a model of that is calculated apart."]}, "structure": {"cell": {"a": 5.647, "c": 12.114}, "sites": [["B", "18h", 0.108, 0.892, 0.386], ["B", "18h", 0.1659, 0.8341, 0.1405], ["C", "3a", 0, 0, 0], ["C", "6c", 0, 0, 0.11]], "relaxed_in": "BEEF-vdW", "starting_structure": "a calculated one from the Materials Project"}, "values": {"longitudinal_sound_speed_of_a_polycrystal_in_km/s": 13.72, "shear_sound_speed_of_a_polycrystal_in_km/s": 8.53, "Debye_mean_of_the_sound_speeds_in_km/s": 9.37, "highest_sound_speed_in_any_direction_in_km/s": 14.58, "lowest_sound_speed_in_any_direction_in_km/s": 7.59, "acoustic_impedance_of_a_polycrystal_in_MRayl": 33.9, "Debye_temperature_from_the_elastic_constants_in_K": 1429, "least_lattice_thermal_conductivity_at_300_K_by_Cahill's_model_in_W/(m_K)": 1.87, "lattice_thermal_conductivity_at_300_K_by_Slack's_formula_in_W/(m_K)": 75.6}, "notes_on_the_results": {"notes": ["Sound, from the elastic constants by VASP's BEEF-vdW: in a polycrystal 13.72 km/s lengthwise and 8.53 in shear, from a bulk modulus of 225 GPa, a shear modulus of 180 GPa and a density of 2.47 g/cm³. Its acoustic impedance is 33.9 MRayl.", "The three waves' speeds in km/s are 14.24, 9.03 and 7.59 along a; 14.58, 7.72 and 7.72 along c. Over all directions they range from 7.59 to 14.58.", "Debye temperature: 1429 K, from a mean speed of 9.37 km/s, which is over the single crystal's directions and weights the slowest waves most.", "Cahill's model gives 1.87 W/(m K) at 300 K for the conductivity that its lattice would have as a glass, which is roughly the least that it could have.", "Slack's formula gives 76 W/(m K) at 300 K, for 15 atoms in the primitive cell and a Grüneisen parameter of 1.23, which is only guessed from Poisson's ratio, 0.18. No scattering of phonons was calculated."]}, "run_times": {"this_calculation": ["The learned potential PET-OMat, finite-difference Hessian to precondition DFT's relaxation, 5 runs (15 atoms): 12 to 13 s each on 4 vCPUs (AMD EPYC), summing to 64 s.", "VASP, BEEF-vdW relaxation in a fixed cell for the elastic constants, 5 runs (15 atoms, 175 k-points): from 38 s (2 steps) to 2.7 min (4 steps) on 32 vCPUs, summing to 6.9 min.", "Together these used 3.7 vCPU-hours."]}}